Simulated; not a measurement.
{"property": "capture of carriers at a defect's level", "host": "monoclinic HfO₂", "formula": "HfO2", "space_group": "P2_1/c", "defect": "W on a site of Hf", "symbol": "W_Hf", "level": "(-2/-3)", "method": "Every value is calculated by DFT, and not measured, in our plane-wave PAW DFT code. Each is under its method's name: the screened hybrid HSE06; DD-r²SCAN, which is r²SCAN with a share of 1/ε∞ = 0.22 of unscreened exact exchange; the middle-range hybrid HISS; or plain r²SCAN, whose gap is too narrow. The cell has 144 sites, on r²SCAN's lattice, with one mean-value k-point and smooth cutoffs centred on 510 eV (HSE06 and HISS) and 540 eV (DD-r²SCAN and r²SCAN). Each charge's start came from a search of many sites, shapes and spins in r²SCAN and HSE06, on an earlier build. HSE06 relaxed those starts. To find two states that a downhill path joins, one charge's structure is then given the other charge and relaxed. Each method relaxed both states at those spins, and followed each along the line through the minima, with closed shells kept unpolarised. Lower electronic states were searched for at both minima's structures, and not at the other points. The points take a looser SCF tolerance than the default, which moved a test's energy by under 0.2 meV. Where the carrier leaves its orbital on the defect, the difference of the two curves is extended as a straight line. Levels have Kumagai and Oba's correction (Phys. Rev. B 89, 195205), and count from that method's own band edges. The ions beyond the cell are added, as a second vibration that a point charge displaces, to the relaxation energies, Huang–Rhys factors, light, barriers and cross-sections. Cross-sections follow Alkauskas, Yan and Van de Walle (Phys. Rev. B 90, 075202), on each method's anharmonic curves. All take HSE06's electron–phonon coupling with the bands within 26 meV of the edge, uncorrected for the cell's charge, and a point charge's Sommerfeld factor at HSE06's harmonic mean mass. That analysis is by our own code. There is no spin–orbit coupling, dispersion term, vibrational entropy or narrowing of the gap by vibrations.", "lab_check": {"result": "This kind missed most of the marks that were set before it was compared with measurements. Only its levels passed. The figures are HSE06's, mostly for Si, Ge and GaN, and no gate oxide or silicon nitride was checked.", "levels": "Passed in HSE06 and DD-r²SCAN, and missed in the other two. 55 of 57 were found, and missed by 0.13 eV on average (10% of the gap), and by up to 0.67. DD-r²SCAN's missed by 0.13, HISS's by 0.18 and r²SCAN's by 0.28. Differences within a host missed by 0.14 eV, which is 90% of their mean size, though those over 0.2 eV had the right sign in 93% of pairs. The only three in oxides (Ga₂O₃ and ZnO) were all about 0.4 eV too shallow (34 to 71% of their depth). HSE06's gaps of GaN and AlN are 8% too narrow, and the other hybrids' 5 to 16% too wide. Oxides' gaps may be further off.", "relaxation_energies": "Missed. 20 were too large by 0.17 eV on average (53% of the measured mean), as an offset and not a factor, and the other hybrids' were larger still. In GaN about 0.07 eV of that comes from how the measured ones are defined. Changes within a host were good to 28%, and those over 0.1 eV had the right sign in 96% of pairs. Ten phonon energies were 37% too low, largely as they leave out the ions beyond the cell.", "light": "Missed. All 16 energies were too low, by 0.45 eV on average (17%; DD-r²SCAN's missed by 12% and HISS's by 11%) and by up to 1.3 in ZnO, though changes over 0.2 eV within a host all had the right sign. Ten widths in GaN were within 11% on average, but their order was unreliable.", "cross_sections": "Missed badly. 30 of 44 got a value. The 16 that release under three times their relaxation energy were off by a median factor of 10, and by up to 10⁵. The other 14 were off by a median factor of about 6,000, and by up to 10¹⁰ or more, nearly all too low, as were all 7 at attractive centres.", "barriers": "Missed. The cross-sections' own had a value for only 11, which missed by 0.02 eV on average, or as much as their size. Of the 16 classical barriers on the curves, 8 were under 0.1 eV, and the rest were 0.12 to 2.3 eV. So a high barrier or a small cross-section here doesn't show that the real capture is slow."}, "known_error": "A random sample, of 69 levels of 25 defects, was repeated in HSE06 in a cell about twice as large, at one k-point. In gaps over 2 eV the levels moved by 0.3% of the gap on average, the relaxation energies by 1.5% of their mean and the barriers by 5% of theirs. In narrower gaps those were 1.3%, 7% and 27%, the last mostly in a few cases. Cross-sections typically moved under twofold, but at worst by over 10⁵ (in Ge). By the later, fuller set of those repeats, about one in nine distances between the minima, and one in seven Huang–Rhys factors, moved by 10% or more. Searching 26 crossings in all coordinates changed their barriers by about 20% of their mean, and lowered 5 by over 0.1 eV. In a small cell, VASP's HSE06 repeated 172 sums of the two relaxation energies to 0.3% of their mean in the wider gaps, and to 0.5% in the narrower. In one more it ended in another electronic state, and was 55% higher. A barrier that rests on an extended curve is rough. Searching 61 defects again, with three times the random moves, found a lower state at 7 of their 183 stable charges (4%).", "definitions": "Q is the mass-weighted distance along the straight line from the higher charge's minimum (x = 0) to the lower's (x = 1). A charge's relaxation energy is its energy at the other's structure above its own minimum. Its phonon energy is from the cell's curvature along Q about that minimum, and its Huang–Rhys factor counts the phonons in its relaxation. A barrier on the curves is the least classical energy at which the two states meet, with the carrier at its band's edge. Tunnelling or a crossing off the line can make a real activation energy far lower, and a repulsive centre's field adds to it. Marcus's is (released − λ)²/4λ, for the mean relaxation energy λ, where the two are within twofold. A capture is inverted if it releases more than the final charge's relaxation energy. Light's energies are vertical ones, between the level and that band's edge. They're given where they lie in the gap and both charges keep the carrier on the defect, and don't show that it glows. A width is at half height, for a Gaussian. It takes one vibration along the line for all those in the cell, and so is narrower than they would give wherever soft and stiff ones both take part. A cross-section is for direct capture by many phonons alone, into one final structure, and is the coefficient over √(3kT/m), with the density-of-states mass. It leaves out capture through excited or hydrogen-like states, other vibrations, Auger capture and light, so a real one can be far larger. The carrier is taken to be in its band, though many oxides trap holes by themselves. A host's atom between the sites, with an empty site beside it, has sometimes just swung aside by about 1 Å, with its bonds whole. A small v is a vacancy.", "notes_with_values_in_HSE06_unless_they_name_another_method": ["In this host HSE06 traps a hole with no defect, about 0.11 eV from its band's edge. So a defect binds one only by as much as its level is deeper than that.", "Some of these results are doubtful; see the notes after them."], "band_gap_eV": {"HSE06": 5.72, "DD-r²SCAN": 6.58, "HISS": 6.58, "r²SCAN": 4.59}, "level_above_valence_band_eV": {"HSE06": 5.23, "DD-r²SCAN": 5.83, "HISS": 6.13, "r²SCAN": 4.34}, "distance_between_the_minima_u½Å": {"HSE06": 8.88, "DD-r²SCAN": 9.04, "HISS": 9.09, "r²SCAN": 8.82}, "longest_move_of_an_atom_Å": {"HSE06": 1.2, "DD-r²SCAN": 1.24, "HISS": 1.24, "r²SCAN": 1.19}, "part_of_each_relaxation_energy_from_ions_beyond_the_cell_eV": 0.28, "states": [{"charge": -2, "net_spin_μB": 2, "structure_in_HSE06": "One W lies 0.38 Å from a 7-fold site of Hf, with 6 O at 2.03 to 2.35 Å and 1 Hf at 2.72 Å.", "relaxation_energy_eV": {"HSE06": 1.29, "DD-r²SCAN": 1.39, "HISS": 1.51, "r²SCAN": 1.15}, "phonon_energy_meV": {"HSE06": 24, "DD-r²SCAN": 25, "HISS": 26, "r²SCAN": 24}, "Huang_Rhys_factor": {"HSE06": 45.0, "DD-r²SCAN": 47.0, "HISS": 51.0, "r²SCAN": 40.0}}, {"charge": -3, "net_spin_μB": 1, "structure_in_HSE06": "One W lies 0.65 Å from a 7-fold site of Hf, with 5 O at 2.02 to 2.26 Å and 2 Hf at 2.61 to 2.83 Å. Of the host's other atoms, these have drawn together: Hf–O from 3.74 to 2.71 Å.", "relaxation_is_a_rough_one_from_an_extended_curve_in": "HSE06, DD-r²SCAN, HISS and r²SCAN", "relaxation_energy_eV": {"HSE06": 2.59, "DD-r²SCAN": 2.99, "HISS": 3.08, "r²SCAN": 2.78}, "phonon_energy_meV": {"HSE06": 30, "DD-r²SCAN": 30, "HISS": 31, "r²SCAN": 29}, "Huang_Rhys_factor": {"HSE06": 81.0, "DD-r²SCAN": 92.0, "HISS": 95.0, "r²SCAN": 90.0}}], "electron_capture": {"reaction": "W_Hf(-2) + e⁻ → W_Hf(-3)", "centre": "repulsive", "energy_released_eV": {"HSE06": 0.49, "DD-r²SCAN": 0.75, "HISS": 0.45, "r²SCAN": 0.25}, "absorbed_light_that_frees_the_carrier_eV": {"HSE06": 1.78, "DD-r²SCAN": 2.14, "HISS": 1.96, "r²SCAN": 1.39}, "direct_multiphonon_cross_section_at_300_K_cm²": {"HSE06": "under 1e-24", "DD-r²SCAN": "under 1e-24", "HISS": "under 1e-24", "r²SCAN": "under 1e-24"}, "in_HSE06": {"coupling_eV_per_u½Å": 0.0056, "coupling_taken_at": "W_Hf(-3)", "Sommerfeld_factor_at_300_K": 0.00016}}, "hole_capture": {"reaction": "W_Hf(-3) + h⁺ → W_Hf(-2)", "centre": "attractive", "energy_released_eV": {"HSE06": 5.23, "DD-r²SCAN": 5.83, "HISS": 6.13, "r²SCAN": 4.34}, "barrier_on_the_curves_eV": {"HSE06": "not found, as too few points count", "DD-r²SCAN": "not found, as too few points count", "HISS": "not found, as too few points count", "r²SCAN": "not found, as too few points count"}, "emitted_light_eV": {"HSE06": 3.94, "DD-r²SCAN": 4.44, "HISS": 4.62, "r²SCAN": 3.19}, "its_width_at_0_K_eV": {"HSE06": 0.44, "DD-r²SCAN": 0.44, "HISS": 0.45, "r²SCAN": 0.43}, "no_cross_section": "The curves give none."}, "agreement_between_methods": {"the_level_lies": {"in the gap's upper half": "HSE06, DD-r²SCAN, HISS and r²SCAN"}, "the_electron's_capture_is": {"not inverted": "HSE06, DD-r²SCAN, HISS and r²SCAN"}, "the_hole's_capture_is": {"inverted": "HSE06, DD-r²SCAN, HISS and r²SCAN"}, "range_of_λ_among_the_hybrids_as_percent_of_its_mean": 17}, "atoms_in_HSE06": {"orbital_that_takes_the_carrier": "By Löwdin's projections at x = 0.6 and one k-point, which can make like atoms differ, it has 47% on W1 (mostly d), 12% on Hf1 (mostly d), 9% on Hf2 (mostly d) and 5% on Hf4 (mostly d), and 2% on the half of the atoms that is furthest from the defect.", "bonds_and_near_distances_that_change_most_Å_from_-2_to_-3": ["Hf7–O2 3.830 → 2.713", "O6–W1 2.347 → 2.907", "Hf2–W1 3.324 → 2.834", "O8–Hf1 2.338 → 2.206", "Hf6–O6 2.232 → 2.113", "Hf1–W1 2.720 → 2.611"], "columns": "atom | place at x = 0, in Å from the defect's middle | move to x = 1, in Å | moments at x = 0 and 1, in μB | Bader charges likewise", "nearest_atoms": ["W1 | 0.00 0.00 0.00 | -0.04 -0.33 -0.22 | 1.61 0.72 | 1.76 1.32", "O1 | -1.74 1.00 0.29 | 0.12 -0.07 -0.14 | 0.05 0.04 | -1.32 -1.31", "O2 | -0.70 -1.07 -1.62 | 0.56 0.77 -0.73 | 0.06 0.01 | -1.31 -1.32", "O3 | -0.98 -1.56 1.04 | 0.00 0.04 0.08 | 0.05 0.04 | -1.34 -1.34", "O4 | 1.25 1.51 -0.91 | -0.04 -0.07 0.05 | 0.06 0.01 | -1.40 -1.39", "O5 | 1.78 -1.21 -0.68 | 0.08 -0.02 -0.04 | 0.03 0.03 | -1.41 -1.40", "O6 | 0.81 1.36 1.74 | 0.06 0.10 0.14 | 0.02 0.00 | -1.39 -1.37", "Hf1 | -2.14 0.35 -1.64 | 0.06 -0.11 -0.10 | -0.06 0.01 | 2.48 2.44", "Hf2 | 0.65 -2.31 -2.30 | -0.10 0.12 0.03 | 0.01 0.00 | 2.74 2.52", "Hf3 | 2.79 0.33 -1.84 | -0.02 0.01 -0.01 | 0.02 0.01 | 2.76 2.76", "Hf4 | -2.67 -2.65 0.77 | 0.02 0.03 -0.01 | 0.02 0.01 | 2.75 2.74", "Hf5 | -2.81 2.56 0.81 | 0.09 -0.08 -0.06 | 0.01 0.02 | 2.72 2.73", "Hf6 | -0.28 2.90 2.93 | 0.03 0.01 0.01 | 0.00 0.00 | 2.76 2.76", "O7 | -0.12 -1.62 -4.20 | 0.06 -0.16 -0.17 | 0.00 0.00 | -1.36 -1.35", "O8 | -2.95 -1.13 -3.25 | 0.02 0.01 0.00 | 0.00 0.00 | -1.41 -1.43", "Hf7 | 1.03 -0.09 -4.90 | -0.04 -0.01 0.08 | 0.00 0.00 | 2.76 2.76"]}, "curves_in_HSE06": {"columns": "x | Q in u½Å | the cell's energy in eV above its own minimum, of W_Hf(-2) | of W_Hf(-3). Brackets mark a point that the curve leaves out, as one charge's electrons are changing their state there or before it, and a dash one that wasn't obtained.", "points": ["-0.56 | -4.94 | 2.602 | (3.519)", "-0.42 | -3.72 | 1.410 | (2.335)", "-0.29 | -2.55 | 0.621 | (1.553)", "-0.17 | -1.55 | 0.212 | (1.149)", "0.00 | 0.00 | 0.000 | (0.941)", "0.10 | 0.89 | 0.050 | (0.981)", "0.20 | 1.78 | 0.166 | (1.056)", "0.30 | 2.66 | 0.294 | (1.102)", "0.40 | 3.55 | 0.393 | (1.112)", "0.50 | 4.44 | 0.446 | (1.076)", "0.60 | 5.33 | 0.463 | 0.959", "0.70 | 6.22 | 0.481 | 0.621", "0.80 | 7.10 | 0.550 | 0.306", "0.90 | 7.99 | 0.716 | 0.082", "1.00 | 8.88 | 1.008 | 0.000", "1.13 | 10.06 | 1.594 | 0.160", "1.26 | 11.15 | (2.366) | 0.608", "1.38 | 12.30 | – | 1.404", "1.52 | 13.50 | – | 2.612"]}, "host_crystal": {"primitive_cell_Å": ["5.1136 0.0000 -0.0068", "0.0000 5.1816 0.0000", "-0.8647 0.0000 5.2237"], "supercell_matrix": [[-1, 2, -1], [1, 2, 1], [2, -1, -1]], "nearest_image_Å": 12.4, "means_over_directions_in_r²SCAN": {"optical_permittivity": 4.55, "static_permittivity": 17.6, "mean_longitudinal_optical_phonon_meV": 83}, "masses_of_one_band_and_valley_in_HSE06": {"electron": {"density_of_states": 1.6, "harmonic_mean": 1.3}, "hole": {"density_of_states": 3.1, "harmonic_mean": 2.7}}}, "notes_on_the_results": {"notes_with_values_in_HSE06_unless_they_name_another_method": ["This W_Hf(-2) lies 0.09 eV above the lowest that was found at that charge, and so is metastable. The level between the two charges' lowest states is at 5.32 eV from the valence band's edge.", "W_Hf(-2) is never the lowest charge (a negative U), by at least 0.25 eV: -1 and -3 are equal at 5.56 eV from the valence band's edge.", "The search for starts, in HSE06 or r²SCAN, met a state a little under its own lowest W_Hf(-3), at this charge or another, in which the host had rearranged further or another defect had formed. That state wasn't taken as a start.", "In HSE06, DD-r²SCAN, HISS and r²SCAN the carrier changes its orbital on the defect between the minima. The curves keep to one orbital, so barriers beyond that change are less sure.", "In HSE06, DD-r²SCAN, HISS and r²SCAN an atom moves by over 0.6 Å, so one straight vibration describes the change only roughly."]}, "run_times": ["HSE06 relaxation and search for lower electronic states in our DFT code, 2 runs (144 atoms): 42 to 58 s each on one H200.", "HSE06 relaxation and search for lower electronic states in our DFT code, 2 runs (144 atoms): 37 to 75 s each on one H100.", "HSE06 in our DFT code: both charges' relaxations, the points of both curves, and the searches for lower electronic states (144 atoms): 456 s on one H200.", "HSE06 relaxation of the perfect supercell, and band edges in the primitive cell, in our DFT code (144 atoms): 19 s on one H200.", "HSE06 electron–phonon couplings with the band edges in our DFT code (144 atoms): 113 s on one H200.", "DD-r²SCAN in our DFT code: both charges' relaxations, the points of both curves, and the searches for lower electronic states (144 atoms): 558 s on one H200.", "DD-r²SCAN relaxation of the perfect supercell, and band edges in the primitive cell, in our DFT code (144 atoms): 17 s on one H200.", "HISS in our DFT code: both charges' relaxations, the points of both curves, and the searches for lower electronic states (144 atoms): 558 s on one H200.", "HISS relaxation of the perfect supercell, and band edges in the primitive cell, in our DFT code (144 atoms): 49 s on one H200.", "r²SCAN in our DFT code: both charges' relaxations, the points of both curves, and the searches for lower electronic states (144 atoms): 1,219 s on 32 vCPUs (AMD EPYC).", "r²SCAN relaxation of the perfect supercell, and band edges in the primitive cell, in our DFT code (144 atoms): 20 s on 32 vCPUs (AMD EPYC)."]}